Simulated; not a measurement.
{"formula": "Ag5(BF4)F4", "space_group": "I-4", "property": "Bader charges", "method": {"name": "r²SCAN, with Bader's analysis of the density", "program": "our DFT code", "known_error": "In our tests on over 100 crystals, our DFT code's and VASP's mean charges of an element differed by 0.01 e in the median, and by about 0.3 e at most, in perchlorates, where our DFT code's match a calculation with all the electrons."}, "notes": ["Sites are numbered by element in the order of the structure's list, and are given only where an element's atoms differ by 0.05 e or more.", "A Bader charge is not an oxidation state: in a salt it's usually smaller, and in an alloy it also counts how the atoms share the space.", "Our own script averages the atoms' charges, and gives any maximum of the density on a bond between two like atoms of a non-metal or metalloid to those atoms.", "The remaining notes are on the crystal's structure and ground state.", "r²SCAN puts Cu's and Ag's filled d levels too high, so such a compound's gap is typically 1 to 2 eV too narrow, and can close."], "structure": {"cell": {"a": 6.913, "c": 8.587}, "sites": [["Ag", "2a", 0, 0, 0], ["Ag", "8g", 0.1287, 0.2877, 0.608], ["B", "2c", 0, 0.5, 0.25], ["F", "8g", 0.0031, 0.6673, 0.3414], ["F", "8g", 0.1268, 0.2832, 0.8854]], "relaxed_in": "r²SCAN", "starting_structure": "a calculated one from the Alexandria database"}, "values": {"mean_charges_e": {"Ag": 0.76, "B": 2.52, "F": -0.79}, "charges_of_unlike_sites_e": {"Ag1": 0.71, "Ag2": 0.78, "F1": -0.85, "F2": -0.74}, "mean_basin_volumes_Å3": {"Ag": 20.4, "B": 1.0, "F": 12.8}}, "ground_state": {"method": "r²SCAN", "program": "our DFT code", "energy_above_hull_meV_per_atom": 88, "magnetic_order": "none"}, "run_times": {"this_property": ["Our DFT code, r²SCAN single point with Bader charges (14 atoms, 192 k-points): 28 s on 4 vCPUs (AMD EPYC)."]}}